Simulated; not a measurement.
{"formula": "NpBr6Cl", "space_group": "C2/m", "property": "effective masses", "method": {"name": "r²SCAN+rVV10 without spin–orbit coupling or phonons, as the bare bands' conductivity masses, averaged over each edge's carriers at 300 K", "program": "The DFT code and BoltzTraP2 26.3.1"}, "notes": ["A carrier's mass is the harmonic mean over directions.", "The distance to the next band is the least at one k-point, among the states within 0.1 eV of the edge.", "The masses are averaged over magnetic domains.", "The moments are held in their order, which a real crystal may have lost at 300 K. Another order, even of nearly the same energy, can halve or double a heavy mass.", "Values are capped at 50 mₑ. A heavier mass is only rough, and the interpolation's noise can make it far too light.", "The magnetic cell is 4 times as large as the crystal's primitive cell. That folds the bands, so the next band can be the same one, brought from another wavevector.", "In reality an actinide's 5f bands are much changed by spin–orbit coupling and by correlation, which are left out, so the figures for any edge that is made of them are only a rough guide.", "The remaining notes are on the crystal's structure and ground state.", "A partly filled 5f shell has several states in r²SCAN, and a calculation can end in one that is up to 0.1 eV per atom above the lowest, with another gap and another ranking of the magnetic orders.", "The ground state's moments on neptunium are the spins alone, without the orbital moments that spin–orbit coupling brings. The real moments on neptunium, and their order, may be quite different, or they may vanish.", "r²SCAN puts the filled 5f levels of neptunium too high and the empty ones too low, so the real gap may be much wider than r²SCAN's, as it was by 1.5 to 2 eV in our tests of three dioxides.", "r²SCAN+rVV10 can choose the wrong magnetic order, or give one to a crystal that really has none."], "caution": "Some of these results are doubtful; see the notes after them.", "values": {"electron_mass_mₑ": "over 50", "electron_masses_by_direction_mₑ": {"along c": "over 50", "along b": "over 50", "normal to the bc plane": "over 50"}, "electron_density_of_states_mass_mₑ": 17, "effective_density_of_conduction_states_at_300_K_per_cm3": 1.8e+21, "distance_to_the_next_conduction_band_of_its_spin_eV": 0.0, "hole_mass_mₑ": 4.3, "hole_masses_by_direction_mₑ": {"along c": 1.6, "along b": 32, "normal to the bc plane": 42}, "hole_density_of_states_mass_mₑ": 5.7, "effective_density_of_valence_states_at_300_K_per_cm3": 3.4e+20, "distance_to_the_next_valence_band_of_its_spin_eV": 0.0}, "structure": {"cell": {"a": 12.427, "b": 10.212, "c": 5.328, "beta": 115.31}, "sites": [["Np", "2a", 0, 0, 0], ["Br", "4i", 0.469, 0, 0.677], ["Br", "8j", 0.1642, 0.182, 0.1614], ["Cl", "2c", 0, 0, 0.5]], "relaxed_in": "r²SCAN+rVV10", "starting_structure": "a calculated one from the Alexandria database"}, "ground_state": {"method": "r²SCAN+rVV10", "program": "dft", "energy_above_hull_meV_per_atom": 102, "magnetic_order": "antiferromagnetic"}, "notes_on_the_results": {"notes": ["Electrons: 59 mₑ along c, 890 along b and 960 normal to the bc plane, with a harmonic mean of 160. Their density-of-states mass, with all bands and valleys, is 17.2 mₑ. At the edge's own wavevector, the next band of its spin lies 0.03 eV higher. Among the states within 0.1 eV of the edge, that vertical distance falls to zero.", "The gap of these bands, 0.89 eV, is well under HSE06's, 1.66, so their edges may be other states than the real ones, or have other shapes."], "on_the_method": {"known_error": "We have no test on magnets or on bands as narrow as its electrons' and holes', whose masses depend strongly on the functional, and whose real carriers often hop as small polarons."}}, "run_times": {"this_property": ["r²SCAN+rVV10 single point with band energies, with its SCF unconverged, 8 runs (32 atoms, 40 k-points, spin-polarised): from 18 min (bands at 223 k-points) to 27 min (bands at 95 k-points) on 16 vCPUs (Intel Xeon), summing to 2.9 h.", "r²SCAN+rVV10 single point with band energies, 8 runs (32 atoms, 40 k-points, spin-polarised): from 5.6 min (bands at 1 k-point) to 20 min (bands at 223 k-points) on 16 vCPUs (Intel Xeon), summing to 97 min.", "BoltzTraP2, band interpolation and Boltzmann transport (32 atoms, 50 bands, 309 irreducible k-points): 7 s on 4 vCPUs (AMD EPYC).", "Together these used 72 vCPU-hours."]}}